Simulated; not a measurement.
{"formula": "CsMnBr3", "space_group": "P6_3/mmc", "property": "relaxed structure and ground state", "method": {"name": "optB86b-vdW", "program": "VASP 6.6.1", "in_general": "The crystal is relaxed with density functional theory in VASP, a plane-wave PAW code, using optB86b-vdW, a nonlocal van der Waals functional, with spin. DFT starts from a learned potential's guess (PET-MAD or PET-OMat) where that lies near the starting structure, and from the starting structure too where the guess goes far. A few collinear magnetic orders are tried wherever a moment survives, and the relaxation keeps the starting symmetry unless such an order lowers it. All this is at 0 K, for perfectly ordered crystals, without zero-point energy, spin–orbit coupling or a Hubbard U. VASP gives the energies, forces and stresses, and our own optimiser moves the atoms and the cell, with the stress corrected for the finite cutoff.", "caveats": ["This functional's exchange is a GGA's, which makes a magnetic insulator's gap far too narrow, or closes it. In our test rev-vdW-DF2 gave NiCl₂ 1.0 eV, where HSE06 gave 4.2."]}, "notes": ["This functional's exchange is a GGA's, which makes a magnetic insulator's gap far too narrow, or closes it. In our test rev-vdW-DF2 gave NiCl₂ 1.0 eV, where HSE06 gave 4.2."], "caution": "Some of these results are doubtful; see the notes after them.", "values": {"volume_Å3_per_atom": 31.44, "density_g_per_cm3": 4.52, "formation_energy_eV_per_atom": -1.297, "band_gap_eV": 2.0, "least_direct_gap_eV": 2.0, "magnetic_order": "antiferromagnetic", "net_spin_moment_μB_per_formula_unit": 0.0, "largest_atomic_spin_moment_μB": 4.34}, "structure": {"cell": {"a": 7.559, "c": 6.354}, "sites": [["Cs", "2c", "1/3", "2/3", 0.25], ["Mn", "2a", 0, 0, 0], ["Br", "6h", 0.836, 0.672, 0.25]], "relaxed_in": "optB86b-vdW", "starting_structure": "a measured one from the Crystallography Open Database", "before_relaxation": {"space_group": "P6_3/mmc", "cell": {"a": 7.618, "c": 6.519}, "sites": [["Cs", "2c", "1/3", "2/3", 0.25], ["Mn", "2a", 0, 0, 0], ["Br", "6h", 0.847, 0.694, 0.25]]}}, "measured": ["Measured at an unlisted temperature: a = 7.618 Å and c = 6.519 Å (Seifert and Dau, Zeitschrift für anorganische und allgemeine Chemie 391, 302, 1972; COD 1532232). The relaxed volume is 4.0% smaller. In the measured cell, the relaxed fractional coordinates put every atom within 0.15 Å of its measured place."], "notes_on_the_results": {"notes": ["Relaxed CsMnBr₃: space group P6_3/mmc, 10 atoms in the primitive cell, 31.44 Å³ per atom, 4.52 g/cm³", "Neighbours: Cs has 12 Br (6 at 3.78 and 6 at 3.87 Å) [CsBr₁₂ anticuboctahedron]. Mn has 6 Br at 2.67 Å [MnBr₆ octahedron]. Br has 2 Mn at 2.67 Å (73° apart) and 4 Cs (2 at 3.78 and 2 at 3.87 Å). The shortest Mn–Mn distance is 3.18 Å.", "Formation energy: −1.297 eV per atom, from bcc Cs (space group Im-3m), antiferromagnetic γ-Mn (space group I4/mmm, not its usual form) and solid Br₂ (space group Cmce).", "Magnetism: antiferromagnetic, with no net moment. Spins are opposed in all of the Mn–Mn pairs at 3.18 Å. The spins form alternating (001) layers, 3.2 Å apart. The moments within atomic spheres, whose radii are about 0.4 of each atom's shortest bond and so grow with it, are Mn ±4.34 μB.", "This is the lowest state found from six collinear starts. On the structure relaxed from parallel spins, rougher runs with fewer k-points give the states these energies in meV per Mn, by the share of Mn–Mn pairs that are opposed: all at 3.21 Å and 2/3 at 7.56 Å, −60; this order (all at 3.21 Å and none at 7.56 Å), −59; half at 3.21 Å and 2/3 at 7.56 Å, −33; half at 3.21 Å and none at 7.56 Å, −31; parallel, 0. With each relaxed and with the full k-points, this state lies 62 meV per Mn below parallel spins. The order that is lowest in the list has no final run to set against this one, so the pattern of the opposed spins is in doubt. The list leaves out further states, from −3.8 up.", "Band gap (optB86b-vdW): 2.00 eV, direct, at A. The valence bands are as high at a point near k = (0.17, 0, 0.33), to within 0.01 eV. Here k is in the reciprocal axes of the conventional cell."], "on_the_method": {"caveats": ["The order that is lowest in the list has no final run to set against this one, so the pattern of the opposed spins is in doubt."]}}, "run_times": {"this_calculation": ["VASP, optB86b-vdW single point, 7 runs (10 atoms, spin-polarised): from 43 s (3×3×3 k-mesh, light settings) to 2.9 min (96 k-points) on 16 vCPUs, summing to 10 min.", "VASP, optB86b-vdW single point, 4 runs (20 atoms, spin-polarised, light settings): from 70 s (18 k-points) to 4.8 min (32 k-points) on 32 vCPUs, summing to 15 min.", "The learned potential PET-OMat, finite-difference Hessian to precondition DFT's relaxation, 3 runs (10 atoms): 8 to 9 s each on 4 vCPUs (Intel Xeon), summing to 26 s.", "VASP, optB86b-vdW relaxation, 3 runs (10 atoms, spin-polarised): from 2.6 min (3×3×3 k-mesh, 3 steps) to 5.6 min (3×3×3 k-mesh, 4 steps) on 16 vCPUs, summing to 12 min.", "VASP, optB86b-vdW single point with band energies (10 atoms, 80 k-points, bands at 107 k-points, spin-polarised): 5.2 min on 16 vCPUs (Intel Xeon).", "Together these used 15 vCPU-hours."]}}